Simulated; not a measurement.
{"formula": "Pd8Sn", "space_group": "I4/mmm", "property": "optical response and colour of a metal", "method": {"name": "r²SCAN", "program": "dft", "known_error": "In our tests on 21 metals, its reflectance near 633 nm missed the measured one by 4 percentage points in the median, but by 19 to 28 in copper, TiN and AuAl₂, and in an earlier test by 38 in VN."}, "notes": ["The spectrum is that of independent particles, without local fields or spin–orbit coupling. The free electrons' damping isn't calculated, but taken as 0.1 eV. The transitions between bands are smeared by 0.1 eV, and their lifetimes, which would smooth peaks and dips, are left out.", "A reflectance is a flat surface's at normal incidence, and the colour is that of its mirror reflection in daylight. They and ε are means over polarisations. The film is free-standing and has that mean ε, and the sunlight is AM1.5G. The sphere is far smaller than the wavelength, and a value for a range is a mean over photon energy.", "The lowest plasmon is taken as the first energy at which ε₁ rises through zero with an ε₂ under 2, or under 5 if that zero is sharp."], "structure": {"cell": {"a": 8.348, "c": 3.967}, "sites": [["Pd", "8h", 0.333, 0.333, 0], ["Pd", "8i", 0.3341, 0, 0], ["Sn", "2a", 0, 0, 0]], "relaxed_in": "r²SCAN", "starting_structure": "a calculated one from the Alexandria database"}, "values": {"unscreened_plasma_energy_of_free_electrons_eV": 5.52, "least_unscreened_plasma_energy_over_polarisations_eV": 5.3, "polarisation_of_plasmon_and_onset": "along c", "lowest_plasmon_eV": null, "interband_onset_eV": null, "reflectance_percent": {"450 nm": 59, "550 nm": 64, "633 nm": 67, "650 nm": 67}, "permittivity_at_633_nm": {"ε1": -11, "ε2": 18}, "interband_ε2": {"0.5 eV": 88, "0.75 eV": 53, "1 eV": 38, "1.25 eV": 30, "1.5 eV": 23, "2 eV": 17, "3 eV": 9.7, "5 eV": 5.5}, "plasmonic_quality_−ε1/ε2_at_633_nm": 0.63, "colour_CIELAB": {"L*": 84, "a*": 0, "b*": 4, "C*": 4}, "sunlight_absorbed_by_an_opaque_piece_percent": 30, "daylight_through_a_10_nm_film_percent": 25, "width_of_hyperbolic_range_eV": 0.0, "absorption_of_a_small_sphere_in_water_um2_per_um3": {"400 to 700 nm": 19, "700 to 1350 nm": 3.9}, "mean_interband_ε2_from_800_to_2500_nm": 43}, "ground_state": {"method": "r²SCAN", "program": "dft", "energy_above_hull_meV_per_atom": 1, "magnetic_order": "none"}, "notes_on_the_results": {"notes": ["The DFT code found the electrons' ground state again for the spectrum, with its own PAW datasets, at the structure that an earlier build had relaxed. The spectrum's ε₁ includes, at each photon energy, the part from the empty bands above those that are summed, and from the atoms' cores where their datasets allow that.", "The free electrons' plasma energy is 5.52 eV (5.3 across c and 5.9 along c). The plasmon is given for light polarised along c, where the crystal conducts best. That polarisation's ε₁ first rises through zero at 7.26 eV, but with an ε₂ of 2.5 that is too damped to count as a plasmon. With such a loss a zero counts only if its width is under a fifth of its energy, and this one's width is 2.57 eV. That polarisation has no plasmon up to 24 eV.", "For light polarised along c, the ε₂ of the transitions between bands is already over 1 at 0.3 eV, the lowest energy that is looked at, so no onset is given.", "At 633 nm, depending on the polarisation, it reflects 66% across c and 69% along c, a contrast of 3 points.", "The absorption of a small sphere of it in water has no strong, clear peak between 0.5 and 5 eV, but rises to 85 μm² per μm³ by 5 eV. The sphere's plasmon needs ε₁ near −3.5 and a small ε₂.", "From 7.07 eV to 7.25 eV, ε₁ is negative for one polarisation and positive for another. But to count as hyperbolic it has to be larger in size than ε₂ in both, and no such range is 0.05 eV wide. Within that stretch it comes nearest at 7.17 eV, where ε is 0.18 + 2.8i across c and −0.18 + 2.5i along c."]}, "run_times": {"this_property": ["r²SCAN single point with independent-particle optics (9 atoms, 648 k-points, 86 empty bands, k·p interpolation between the k-points): 36 s on 16 vCPUs (Intel Xeon)."]}}